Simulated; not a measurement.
{"formula": "InAlP2", "space_group": "I-42d", "property": "the gap and the moments in a hybrid functional", "method": {"name": "a hybrid functional, starting from the crystal as relaxed in r²SCAN", "program": "dft", "settings": {"hybrid": "r2SCAN0"}, "run_in": "r²SCAN0", "as_run": ["The DFT code calculated the crystal as relaxed in r²SCAN, with no atom moved, in r²SCAN0, which has 25% exact exchange at every range, with the rest of exchange and correlation from r²SCAN."], "in_general": "Bands and any moments are made self-consistent in the hybrid from the ground state's magnetic order, with atoms held and without spin–orbit coupling. The less a crystal screens, the more exact exchange it needs. In our tests against 125 nonmagnetic solids' measured gaps, HSE06 was mostly nearer where PBE0 gave under 5 eV, which averaged 0.5 too wide. PBE0 was nearer above. Beyond 6.5 eV both fell short. The DFT code gives the levels and the moments, and our own scripts find the band edges among them.", "caveats": ["The real crystal is zinc blende with In and Al at random. This is an ordered model of it, of the chalcopyrite type."]}, "notes": ["The DFT code calculated the crystal as relaxed in r²SCAN, with no atom moved, in r²SCAN0, which has 25% exact exchange at every range, with the rest of exchange and correlation from r²SCAN."], "structure": {"cell": {"a": 5.691, "c": 11.327}, "sites": [["In", "4a", 0, 0, 0], ["Al", "4b", 0, 0, 0.5], ["P", "8d", 0.2773, 0.25, 0.125]], "relaxed_in": "r²SCAN", "starting_structure": "a calculated one from the Alexandria database"}, "values": {"band_gap_by_r²SCAN0_in_eV": 3.17}, "notes_on_the_results": {"notes": ["Band gap (r²SCAN0): 3.17 eV, direct, at Γ. r²SCAN's own gap is 2.00 eV, and direct."]}, "run_times": {"this_calculation": ["r²SCAN0 single point with band energies (8 atoms, 75 k-points, bands at 3 k-points): 24 s on 16 vCPUs (Intel Xeon)."]}}